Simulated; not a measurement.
{"formula": "Cu2CdSnS4", "space_group": "Pmn2_1", "property": "point defect", "of": {"defect": "In on Cd's site"}, "method": {"name": "HSE06 supercell at one k-point, with the atoms held where r²SCAN left them after a search in PBEsol, and corrected for its size", "program": "VASP 6.6.1, with our DFT code for the band gap and the permittivities, and pydefect 0.10.1 for the correction"}, "notes": ["Only the nearest neighbours are listed, so longer bonds may be left out.", "A shallow level's depth isn't the hybrid's own, since the model takes its mass and permittivity from the study in r²SCAN.", "The remaining notes are on the crystal's structure and ground state.", "r²SCAN puts Cu's and Ag's filled d levels too high, so such a compound's gap is typically 0.6 to 1.1 eV too narrow, and can close."], "caution": "Some of these results are doubtful; see the notes after them.", "structure": {"cell": {"a": 7.853, "b": 6.719, "c": 6.43}, "sites": [["Cu", "4b", 0.2504, 0.1677, 0], ["Cd", "2a", 0, 0.3335, 0.5015], ["Sn", "2a", 0, 0.6737, 0.9994], ["S", "2a", 0, 0.3235, 0.8981], ["S", "2a", 0, 0.6951, 0.3787], ["S", "4b", 0.257, 0.1477, 0.3573]], "relaxed_in": "r²SCAN", "starting_structure": "a guess, made by putting other elements into a known structure and scaling its cell"}, "values": {"host_band_gap_eV": 1.13, "stable_charges": [1, 0], "transition_levels": [{"charges": "+1/0", "above_valence_band_eV": 1.12, "below_conduction_band_eV": 0.01, "kind": "shallow donor"}]}, "ground_state": {"method": "r²SCAN", "program": "our DFT code", "energy_above_hull_meV_per_atom": 9, "magnetic_order": "none"}, "notes_on_the_results": {"notes": ["Charges from +1 to −1 were calculated, in a supercell of 64 atoms whose images lie 12.2 Å apart. There, at one mean-value k-point, away from Γ, VASP relaxed ten defect structures with PBEsol, and then, with r²SCAN, the best at each charge that the defect held. A relaxation stops, often at its first step in the second functional, once it is predicted to gain under 4 meV more in the first or 8 meV in the second, and that gain is counted. One that runs out of steps may have up to 50 meV left. The size correction (after Kumagai and Oba) uses a static permittivity of 10.8 to 11.8 by axis, from our DFT code's perturbation theory with r²SCAN. That functional gives this crystal a direct gap of only 0.33 eV, so the permittivity is a rough one, from a coarse k-mesh that avoids the points of high symmetry.", "VASP then ran HSE06 on two of the defect's structures and on the perfect cell, with the atoms held. Those are the states that were stable in r²SCAN or might become so, and the hybrid hasn't tested any other charge. The valence-band top is the perfect cell's highest level, moved by r²SCAN's step from its k-point to the true top, and the gap of 1.1 eV is HSE06's by our DFT code. These values leave out spin–orbit coupling, which narrows the ground state's gap by 0.02 eV.", "As the Fermi level rises through the gap, the defect's charge goes from +1 to 0. (+1/0) is shallow: no deeper state of its electron was found, and a hydrogen-like model with a calculated band mass of 0.13 free-electron masses binds it by roughly 0.014 eV. No negative state was found to be stable in the gap.", "Counting from the valence-band top, the study from r²SCAN's energies, in the same gap, has (+1/0) shallow, about 0.014 eV from the conduction-band bottom by a hydrogen-like model.", "At a charge of +1, it has 4 S at 2.51 Å, where Cd had 4 S at 2.55 Å.", "At a charge of −1 the extra electrons spread widely from each of the search's usual starting structures that settled in PBEsol, whose conduction band lies too low. So three distorted starting structures were relaxed again at a k-point where that band lies 0.25 eV higher. The lowest structure that kept those electrons localised was relaxed in r²SCAN at the usual k-point, and kept them there too.", "Another form of this crystal is 3 meV per atom lower, so this one may be unstable to a distortion that this supercell can't hold."], "on_the_method": {"known_error": "Twenty donors' levels were 0.13 eV from measured ones on average, but the eight deeper than 0.1 eV were 0.3 off and the worst 1.2."}}, "run_times": {"this_property": ["Our DFT code, r²SCAN single point (16 atoms, 36 k-points): 21 s on 4 vCPUs (Intel Xeon).", "Our DFT code, HSE06 single point with band energies (16 atoms, 54 k-points, bands at 1 k-point): 5.2 min on 16 vCPUs (Intel Xeon).", "Our DFT code, r²SCAN single point with band energies (16 atoms, 64 k-points, bands at 4 k-points): 25 s on 4 vCPUs (Intel Xeon).", "Our DFT code, r²SCAN DFPT permittivity and Born charges with their ground state (16 atoms, 36 k-points): 6.5 min on 16 vCPUs (Intel Xeon).", "Our DFT code, r²SCAN DFPT Γ-point phonons with their ground state (16 atoms, 36 k-points): 57 min on 16 vCPUs (Intel Xeon).", "pydefect, finite-size charge corrections, 11 runs: 2 s each on 4 vCPUs, summing to 22 s.", "Its runs, timed or not, include those on the perfect crystal, and the semilocal search for the defect's structures."]}}